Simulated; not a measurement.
{"formula": "AlH3", "space_group": "Fd-3m", "property": "effective masses", "method": {"name": "r²SCAN without spin–orbit coupling or phonons, as the bare bands' conductivity masses, averaged over each edge's carriers at 300 K", "program": "The DFT code and BoltzTraP2 26.3.1", "known_error": "In our tests against HSE06 with spin–orbit coupling, r²SCAN's mean masses were 8% off for the electrons of 12 semiconductors and 13% off for the holes of nine, which were mostly too light."}, "notes": ["The distance to the next band is the least at one k-point, among the states within 0.1 eV of the edge.", "The remaining notes are on the crystal's structure and ground state.", "A real form can lie above another if it is made at high pressure or temperature. DFT can also misrank two forms, as r²SCAN puts rutile above anatase, and hcp Co above bcc.", "The gap in r²SCAN is typically 20 to 30% too narrow, by our tests."], "values": {"electron_mass_mₑ": 0.53, "electron_density_of_states_mass_mₑ": 2.0, "effective_density_of_conduction_states_at_300_K_per_cm3": 7.3e+19, "conduction_bottom_at": "X", "distance_to_the_next_conduction_band_eV": 0.0, "hole_mass_mₑ": 0.8, "hole_density_of_states_mass_mₑ": 1.4, "effective_density_of_valence_states_at_300_K_per_cm3": 4.1e+19, "valence_top_at": "Γ", "distance_to_the_next_valence_band_eV": 0.0}, "structure": {"origin_choice": 2, "cell": {"a": 9.003}, "sites": [["Al", "16c", 0, 0, 0], ["H", "48f", 0.3191, 0.125, 0.125]], "relaxed_in": "r²SCAN", "starting_structure": "a calculated one from the Materials Project"}, "ground_state": {"method": "r²SCAN", "program": "dft", "energy_above_hull_meV_per_atom": 10, "magnetic_order": "none"}, "notes_on_the_results": {"notes": ["Two bands meet at the conduction bottom, to within 5 meV.", "Two bands meet at the valence top, to within 5 meV.", "The remaining notes are on the crystal's structure and ground state.", "The crystal lies 10 meV per atom above another structure of this formula, one from the Materials Project in space group R-3c."]}, "run_times": {"this_property": ["r²SCAN single point with band energies, 2 runs (16 atoms, 4×4×4 k-mesh): 5 s (bands at 1 k-point) and 6 s (bands at 20 k-points) on 4 vCPUs (AMD EPYC).", "r²SCAN single point with band energies, 5 runs (16 atoms, 4×4×4 k-mesh): from 5 s (bands at 114 k-points) to 6 s (bands at 320 k-points) on 16 vCPUs (AMD EPYC), summing to 26 s.", "BoltzTraP2, band interpolation and Boltzmann transport (16 atoms, 4 bands, 364 irreducible k-points): 12 s on 4 vCPUs (AMD EPYC).", "Together these used 8.5 vCPU-minutes."]}}